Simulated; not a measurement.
{"formula": "Sr2YOsO6", "space_group": "P2_1/c", "property": "magnetic ordering temperature, exchange couplings and magnons", "method": {"name": "r²SCAN linear response, with a classical Monte Carlo", "program": "The DFT code and UppASD 6.0.2", "known_error": "On insulators it came within a fifth of the measured ordering temperature for 10 of 16 in our first test, but within a quarter for only 3 of 11 in a second, where it gave 0.5 to 5 times the measured one."}, "notes": ["These values belong to the calculated collinear order, which may well not be the real one, and another order would have others.", "The spins are turned slightly, with all the electrons free to relax, and the energy is mapped on E = −Σ J e·e over pairs of unit vectors, so a positive J favours parallel spins.", "The response is on a k-mesh of 96 points, with 212 empty bands and a smearing of 0.05 eV.", "The model leaves out anisotropy, which can hold a collinear order against a small gain.", "The Curie–Weiss temperature is much rougher than an ordering temperature, and can have the wrong sign where couplings compete.", "A coupling's neighbours are the number of such pairs that an atom of its first site has, on average.", "With the same couplings, quantum spins S would have mean-field and Curie–Weiss temperatures (S + 1)/S times as large as these classical ones.", "An element's sites are numbered as they come in the structure.", "The values leave out spin–orbit coupling.", "The remaining notes are on the crystal's structure and ground state.", "The magnetic orders were compared without spin–orbit coupling, which is strong on Os, and can change which is lowest.", "r²SCAN can choose the wrong magnetic order, or give one to a crystal that really has none."], "caution": "Some of these results are doubtful; see the notes after them.", "values": {"neel_temperature_K": null, "mean_field_temperature_K": null, "curie_weiss_temperature_K": -265, "model_keeps_the_order": false, "magnon_bandwidth_meV": null, "mean_spins_with_what_they_induce_μB": {"Os": 2.89}, "chief_couplings": [{"pair": "Os–Os", "distance_Å": 5.78, "neighbours": 6, "spins": "67% opposed", "J_meV": -5.7}, {"pair": "Os–Os", "distance_Å": 5.81, "neighbours": 4, "spins": "opposed", "J_meV": -4.7}, {"pair": "Os–Os", "distance_Å": 5.82, "neighbours": 2, "spins": "parallel", "J_meV": -8.3}, {"pair": "Os–Os", "distance_Å": 8.21, "neighbours": 4, "spins": "parallel", "J_meV": 0.23}]}, "structure": {"cell": {"a": 5.779, "b": 5.825, "c": 9.997, "beta": 125}, "sites": [["Sr", "4e", 0.2581, 0.0337, 0.7507], ["Y", "2a", 0, 0, 0], ["Os", "2d", 0.5, 0, 0.5], ["O", "4e", 0.1945, 0.0176, 0.2661], ["O", "4e", 0.2675, 0.6996, 0.0371], ["O", "4e", 0.3421, 0.2292, 0.0389]], "relaxed_in": "r²SCAN", "starting_structure": "a calculated one from the Materials Project"}, "measured": ["The measured magnetic order is antiferromagnetic, in a type I fcc pattern, by neutron diffraction, at low temperature (quoted by Thompson et al., Physical Review B, 2016).", "The measured Néel temperature is 53 K (quoted by Thompson et al., Physical Review B, 2016).", "A real order can be non-collinear, or repeat over a longer distance than any of the few arrangements that are calculated."], "ground_state": {"method": "r²SCAN", "program": "dft", "energy_above_hull_meV_per_atom": 0, "magnetic_order": "antiferromagnetic"}, "notes_on_the_results": {"notes": ["In this calculation it is an insulator. The moments on O2 (0.11 μB) and O3 (0.10 μB) count as induced, and not as spins.", "All of one atom's couplings add up to: Os +13.8 meV. In such a sum each counts as positive where it favours this order. The model fades them out between 7 and 14 Å, and each sum is of the faded ones, though the chief couplings are given whole. In the model, parallel spins lie 41 meV per spin above this order, with the structure held.", "Cooled in UppASD, the model ends in another collinear order, 8.3 meV per spin below this order. That gain is 54.5% of the cooled state's energy. In that state the Os–Os pairs at 5.78 Å that are parallel in this order have a mean cosine of −1.00, and the Os–Os pairs at 5.82 Å that are parallel in this order have a mean cosine of −1.00.", "In a classical Monte Carlo (UppASD) the cooled state orders at 60 K, against 117 K in mean field. Since that state isn't the collinear order that was calculated, neither of its temperatures is given as a value. Couplings from small turns may not hold so far from the calculated order, so they suggest only that turning some spins would lower it.", "The remaining notes are on the crystal's structure and ground state.", "Without a U, the gap in r²SCAN of a compound with moments on an open d shell can be several times too narrow."]}, "run_times": {"this_property": ["r²SCAN single point (20 atoms, 60 k-points, spin-polarised, light settings): 11 s on 16 vCPUs (AMD EPYC).", "r²SCAN single point with exchange couplings (20 atoms, 96 k-points, spin-polarised): 5.3 min on 16 vCPUs (AMD EPYC).", "UppASD, classical Heisenberg Monte Carlo temperature scan with the model's ground state (2 spins and 78 couplings per cell, supercells of some thousands of spins): 27 s on 16 vCPUs (Intel Xeon).", "Together these used 96 vCPU-minutes."]}}